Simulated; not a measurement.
{"formula": "Sr6RuIr2O12", "space_group": "C2/m", "property": "electric field gradients and quadrupole couplings", "method": {"name": "r²SCAN", "program": "dft", "known_error": "These runs use the DFT code's usual PAW data, as the ground state did."}, "notes": ["The gradients are for atoms at rest. Vzz is the tensor's principal value of largest size. A coupling is the size of eQVzz/h, for the isotope's tabulated quadrupole moment Q (Stone, IAEA, INDC(NDS)-0833, 2021). A site's number counts its element's sites in the structure's order.", "Spin–orbit coupling is left out, which can move the gradients at and beside Ir. In our tests it moved some heavy elements' by next to nothing, and Bi's in Bi₂Se₃ by over half.", "The gradients are those of the magnetic state, whose order, uneven filling of the orbitals or slight distortion can give a site a gradient or an asymmetry that the structure's symmetry forbids. Where it makes a site's atoms differ, the largest is given. An NQR line leaves out the hyperfine field of that order, which would split it.", "The remaining notes are on the crystal's structure and ground state.", "Without a U, r²SCAN can turn an insulating oxide or halide with moments into a metal.", "The magnetic orders were compared without spin–orbit coupling, which is strong on Ru and Ir, and can change which is lowest.", "r²SCAN can give a metal moments that are too large, or that the real one lacks, and can choose the wrong order."], "caution": "The crystal's structure or ground state is in some doubt; see the notes after the results.", "structure": {"cell": {"a": 16.554, "b": 5.518, "c": 6.918, "beta": 113.51}, "sites": [["Sr", "4i", 0.1188, 0, 0.7076], ["Sr", "4i", 0.2163, 0, 0.2921], ["Sr", "4i", 0.4511, 0, 0.7061], ["Ru", "2a", 0, 0, 0], ["Ir", "4i", 0.3343, 0, -0.0003], ["O", "4e", 0.25, 0.25, 0], ["O", "4i", 0.0536, 0, 0.3227], ["O", "4i", 0.2794, 0, 0.674], ["O", "4i", 0.3881, 0, 0.3254], ["O", "8j", 0.0825, 0.2485, 0.0002]], "relaxed_in": "r²SCAN", "starting_structure": "a calculated one from the Materials Project"}, "values": {"sites": {"Sr1": {"Vzz_1e21_V_per_m2": -3.14, "asymmetry": 0.01, "isotope": "87Sr", "quadrupole_coupling_size_MHz": 23.1, "highest_NQR_line_MHz": 3.86}, "Sr2": {"Vzz_1e21_V_per_m2": -3.35, "asymmetry": 0.05, "isotope": "87Sr", "quadrupole_coupling_size_MHz": 24.7, "highest_NQR_line_MHz": 4.11}, "Sr3": {"Vzz_1e21_V_per_m2": -3.39, "asymmetry": 0.04, "isotope": "87Sr", "quadrupole_coupling_size_MHz": 25.0, "highest_NQR_line_MHz": 4.16}, "Ru": {"Vzz_1e21_V_per_m2": -3.62, "asymmetry": 0.0, "isotope": "101Ru", "quadrupole_coupling_size_MHz": 40.3, "highest_NQR_line_MHz": 12.1}, "Ir": {"Vzz_1e21_V_per_m2": -15.4, "asymmetry": 0.04, "Vzz_axis": "towards a neighbouring O", "isotope": "191Ir", "quadrupole_coupling_size_MHz": 303, "highest_NQR_line_MHz": 151}, "O1": {"Vzz_1e21_V_per_m2": 13.3, "asymmetry": 0.13, "isotope": "17O", "quadrupole_coupling_size_MHz": 8.22, "highest_NQR_line_MHz": 2.46}, "O2": {"Vzz_1e21_V_per_m2": 6.75, "asymmetry": 0.01, "isotope": "17O", "quadrupole_coupling_size_MHz": 4.18, "highest_NQR_line_MHz": 1.25}, "O3": {"Vzz_1e21_V_per_m2": 8.7, "asymmetry": 0.0, "isotope": "17O", "quadrupole_coupling_size_MHz": 5.38, "highest_NQR_line_MHz": 1.62}, "O4": {"Vzz_1e21_V_per_m2": 8.64, "asymmetry": 0.02, "isotope": "17O", "quadrupole_coupling_size_MHz": 5.35, "highest_NQR_line_MHz": 1.6}, "O5": {"Vzz_1e21_V_per_m2": 11.2, "asymmetry": 0.01, "isotope": "17O", "quadrupole_coupling_size_MHz": 6.96, "highest_NQR_line_MHz": 2.09}}}, "ground_state": {"method": "r²SCAN", "program": "dft", "energy_above_hull_meV_per_atom": 16, "magnetic_order": "ferromagnetic", "kind_of_order_is_decided_in_this_method": false}, "notes_on_the_results": {"notes": ["By Löwdin's projections in the DFT code, Ir's d orbitals hold 7.04 electrons, and dxy + dx²−y² − (dxz + dyz)/2 − dz² is −0.23, with z along the axis of Vzz. These counts move charge from anions to cations, so they compare only between sites with like neighbours, and to about 0.03 electron. A positive imbalance makes Vzz more positive, but uneven p orbitals, which aren't counted, often outweigh it.", "The gradient at Ir is less sure than the known error says.", "At Sr1, Sr2, Sr3, Ru, O1, O2, O3, O4 and O5, a coarser mesh of k-points may change the gradient by up to a quarter, or by 0.04 × 10²¹ V/m² where it is small.", "The gradient at Ir or Ru depends on how its open d shell is filled, which spin–orbit coupling, left out here, can change. In our tests on four salts of Fe with nearly degenerate d orbitals, the splittings were mostly 1.6 to 3 times too large.", "The remaining notes are on the crystal's structure and ground state.", "The magnetic order is undecided, since the lowest states are too close to rank with confidence."]}, "run_times": {"this_property": ["r²SCAN single point with electric field gradients (21 atoms, 720 k-points, spin-polarised): 3.5 min on 16 vCPUs (Intel Xeon).", "r²SCAN single point with electric field gradients on a coarser k-mesh as a check (21 atoms, 315 k-points, spin-polarised): 55 s on 16 vCPUs (Intel Xeon).", "r²SCAN single point (21 atoms, 360 k-points, spin-polarised): 1.7 min on 16 vCPUs (AMD EPYC).", "Together these used 97 vCPU-minutes."]}}